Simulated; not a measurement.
{"formula": "CoGa2IrO8", "space_group": "Cmmm", "property": "orbital make-up of the electronic states", "method": {"name": "r²SCAN+U (U = 2.3 eV on Co), with Löwdin's projections of the states", "program": "our DFT code", "known_error": "In our tests on eleven compounds of Cr to Ni, VASP's U, which acts on other orbitals than our DFT code's, gave the d states 1 to 9 points more of the valence edge, in one made the lowest empty state another band's, and moved the d states' centre up by up to 0.4 eV and the anion's p down by up to 0.6 in the five where those were compared, while another choice of orbitals often changes a share by 10 to 60% of itself."}, "notes": ["Our DFT code projects the states on free atoms' orbitals, made orthogonal by Löwdin's method, and our own script averages over energy, so counts and shares are approximate.", "A shell's centre is the mean energy of the middle 80% of its filled states, over all its element's atoms, and its marks are the means around their 10% and 90% points. Its count includes its share of the bonds, so a formally empty shell has one too.", "What a shell has below the lowest energy that is counted, as in the 2s bands of N, O and F, is left out, so its count can be short.", "Energies are from the Fermi level, and states are counted down to −12 eV, or −17 for Ga 4s. A shell may have gaps between its marks, so its centre is a mean and needn't be a level. Weight in a distant band can pull a mark far out, and the centre too.", "The U lowers the filled states of the shell that it acts on and raises the empty ones, so these figures depend on its size.", "Densities of states are of both spins, and are converged to about 5%, except beside narrow peaks and in dips. Those at the Fermi level are averaged over about 0.1 eV, so beside a steep edge they take in its tail.", "The rest of the states lies in shells that aren't named, such as most elements' outer s, or in no orbital, as between the atoms. Most metals' empty p shells aren't projected on, so their neighbours' counts and shares take in part of that weight.", "These states are calculated without spin–orbit coupling, which would split Ir 5d.", "The remaining notes are on the crystal's structure and ground state.", "r²SCAN+U can choose the wrong magnetic order, or give one to a crystal that really has none."], "caution": "The crystal's structure or ground state is in some doubt; see the notes after the results.", "values": {"filled_shells": {"Co 3d": {"electrons_per_atom": 6.9, "centre_eV": -3.96, "lower_mark_eV": -6.3, "upper_mark_eV": -1.5}, "Ga 4s": {"electrons_per_atom": 0.5, "centre_eV": -6.7, "lower_mark_eV": -8.4, "upper_mark_eV": -3.1}, "Ga 4p": {"electrons_per_atom": 0.7, "centre_eV": -4.79, "lower_mark_eV": -7.4, "upper_mark_eV": -2.0}, "Ir 5d": {"electrons_per_atom": 6.2, "centre_eV": -4.77, "lower_mark_eV": -7.7, "upper_mark_eV": -0.6}, "O 2p": {"electrons_per_atom": 4.8, "centre_eV": -3.69, "lower_mark_eV": -7.0, "upper_mark_eV": -1.2}}, "states_at_the_fermi_level_per_eV_per_atom": 0.26, "mean_states_per_eV_per_atom_in_ranges_from_the_fermi_level": {"−1.5 to 0 eV": 0.45, "−0.3 to 0 eV": 0.22, "0 to 0.3 eV": 0.36, "0 to 1.5 eV": 0.29}, "shares_at_the_fermi_level_percent": {"O 2p": 56, "Ir 5d": 39, "Co 3d": 2, "Ga 4p": 1, "the rest": 2}, "states_at_the_fermi_level_per_eV_per_atom_of_its_element": {"Co 3d": 0.058, "Ga 4s": 0.002, "Ga 4p": 0.017, "Ir 5d": 1.22, "O 2p": 0.22}}, "structure": {"cell": {"a": 6.202, "b": 6.411, "c": 5.959}, "sites": [["Co", "2a", 0, 0, 0], ["Ga", "4l", 0, 0.5, 0.2404], ["Ir", "2d", 0, 0, 0.5], ["O", "4g", 0.2941, 0, 0], ["O", "4h", 0.303, 0, 0.5], ["O", "8n", 0, 0.1878, 0.2456]], "relaxed_in": "r²SCAN+U (U = 2.3 eV on Co)", "starting_structure": "a calculated one from the Alexandria database"}, "ground_state": {"method": "r²SCAN+U", "program": "our DFT code", "energy_above_hull_meV_per_atom": 84, "magnetic_order": "antiferromagnetic"}, "notes_on_the_results": {"notes": ["Within 1.5 eV of the Fermi level the density of states, per eV and atom and averaged over about 0.1 eV, is highest (0.83) at −1.20 eV. Within 1.5 eV of the Fermi level it is lowest (0.15) at +0.75 eV.", "The remaining notes are on the crystal's structure and ground state.", "The electrons with a U may settle in several states, and this is the lowest that a search found in this cell.", "The crystal comes out as a metal with its U, which suits insulators: a U favours moments, and an order of charges or orbitals that would open a gap can be missed."]}, "run_times": {"this_property": ["Our DFT code, r²SCAN+U single point with density of states (24 atoms, 6×6×6 k-mesh, 1,210-point k-mesh for the density of states, spin-polarised): 90 s on 16 vCPUs (AMD EPYC)."]}}